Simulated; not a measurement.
{"formula": "FeSnF6", "space_group": "P-1", "property": "lattice thermal conductivity", "of": {"temperature_K": 300}, "method": {"name": "the phonons' Boltzmann equation with three-phonon, four-phonon and isotope scattering but none by spins, and wave-like tunnelling between branches, on forces from r²SCAN+U", "program": "The DFT code, phono3py 4.13 and FourPhonon 1.3, with our own scripts for the force constants", "known_error": "In our test of r²SCAN near 300 K on 44 crystals that are bonded in three dimensions, it lay typically 13% above single crystals' measured values and 50% above polycrystals', and one in ten was off by a factor of 2. None of those was a metal or a magnet, or held hydrogen."}, "notes": ["Those differ slightly, which adds to the error of any difference between the runs, and can by itself fail a check.", "The crystal is taken as perfectly ordered, and any mixing of its elements on one kind of site, as in a solid solution, would usually lower the conductivity, and greatly if their masses differ widely.", "The conductivity is a mean over directions, for the perfect lattice as it is at 0 K, whether or not that survives to this temperature.", "The force constants were fitted to the forces in 86 randomly displaced supercells, with Born charges found by perturbation theory with PBEsol+U, on the crystal as relaxed in that, with a U of 3.5 eV on Fe.", "The forces are those of the antiferromagnetic state that was calculated, at 0 K. Heat that the spins carry is left out, and so is their scattering of phonons. That scattering would lower the lattice's part, above all where the spins are disordered. In our test at 300 K, MnF₂, MnO and MnTe, and NiO and Fe₂O₃ with a U, came out at 0.7 to 1.4 times their measured conductivities, but Cr₂O₃ at 3.4 times.", "The strongest bonds set the cubic forces' share, which says little of a loosely held atom.", "The carriers' medians are weighted by the heat that each mode carries, and that of the free path needn't be the product of the other two. These medians follow whichever modes still carry the heat, so more scattering can raise them.", "Branches are counted from the lowest at each wavevector.", "The phonons' mesh has 1,331 wavevectors, and a listed mode's share of the heat is that of all its equivalent wavevectors together. The modes nearest Γ also stand for the longer waves that the mesh misses, so their shares, and those of the lowest frequencies, depend on the mesh. The four-phonon rates are sampled at random, so the lifetime and share of a mode that is scattered mostly that way can be far off.", "Tunnelling between branches is in the conductivity, and is left out of the shares of the heat and of the medians.", "The grains' walls are taken to scatter every phonon. The values by axis within one grain have the bulk crystal's tunnelling.", "An element's sites are numbered in the order in which the structure lists them.", "The heat capacity and the diffusivity too are the vibrations' alone.", "Wavevectors q are in the reciprocal axes of the conventional cell.", "The values leave out spin–orbit coupling.", "The remaining notes are on the crystal's structure and ground state.", "In our tests on five chlorides and bromides, the gap in r²SCAN with a U was up to 1.5 eV too narrow. We have tested no fluoride, whose gap may be several eV too narrow.", "r²SCAN+U can choose the wrong magnetic order, or give one to a crystal that really has none.", "With a U, an order of the d orbitals can distort a crystal far more than it really does."], "structure": {"cell": {"a": 5.111, "b": 5.171, "c": 5.579, "alpha": 63.43, "beta": 63.11, "gamma": 60.94}, "sites": [["Fe", "1a", 0, 0, 0], ["Sn", "1h", 0.5, 0.5, 0.5], ["F", "2i", 0.1246, 0.3868, 0.7454], ["F", "2i", 0.2512, 0.8671, 0.2605], ["F", "2i", 0.3928, 0.7468, 0.7382]], "relaxed_in": "r²SCAN+U (U = 2.5 eV on Fe)", "starting_structure": "a calculated one from the Materials Project"}, "values": {"conductivity_W_per_m_K": 4.0, "conductivity_by_axis_W_per_m_K": {"a": 3.5, "b": 3.7, "c": 4.4}, "principal_conductivities_W_per_m_K": [3.4, 3.7, 4.9], "isotopically_pure_conductivity_W_per_m_K": 4.0, "conductivity_in_100_nm_grains_W_per_m_K": 3.4, "conductivity_by_axis_within_one_100_nm_grain_W_per_m_K": {"a": 3.0, "b": 3.1, "c": 3.7}, "frequency_below_which_heat_is_carried_in_100_nm_grains_cm-1": {"50%": 64, "90%": 241}, "percent_of_heat_by_the_lowest_three_branches_in_100_nm_grains": 76, "lattice_thermal_diffusivity_mm2_per_s": 1.6, "isochoric_heat_capacity_MJ_per_m3_K": 2.54, "heat_carriers": {"median_free_path_nm": 11, "median_speed_km_per_s": 2.6, "median_lifetime_ps": 4.2, "percent_of_heat_capacity_that_carries_half_the_heat": 2.9}, "frequency_below_which_heat_is_carried_cm-1": {"50%": 58, "90%": 210}, "percent_of_heat_by_frequency_cm-1": {"0 to 50": 39, "50 to 100": 41, "100 to 150": 5, "150 to 200": 5, "200 to 250": 2, "250 to 300": 1, "300 to 350": 1, "350 to 400": 0, "400 to 450": 1, "over 450": 5}, "percent_of_heat_by_branch": {"1": 29, "2": 30, "3": 20, "4": 1, "5": 1, "6": 2, "7 to 24": 16}, "modes_that_carry_the_most_heat": [{"branch": 3, "at": "q = (0, 0, 1/11)", "equivalent_wavevectors": 2, "frequency_cm-1": 26, "speed_km_per_s": 4.0, "lifetime_ps": 31, "percent_of_heat": 1.4}, {"branch": 2, "at": "q = (1/11, 0, 0)", "equivalent_wavevectors": 2, "frequency_cm-1": 19, "speed_km_per_s": 4.0, "lifetime_ps": 25, "percent_of_heat": 1.2}, {"branch": 2, "at": "q = (0, 0, 1/11)", "equivalent_wavevectors": 2, "frequency_cm-1": 21, "speed_km_per_s": 3.5, "lifetime_ps": 28, "percent_of_heat": 1.0}, {"branch": 3, "at": "q = (0, 1/11, 0)", "equivalent_wavevectors": 2, "frequency_cm-1": 22, "speed_km_per_s": 3.8, "lifetime_ps": 22, "percent_of_heat": 0.9}, {"branch": 3, "at": "q = (1/11, 0, 0)", "equivalent_wavevectors": 2, "frequency_cm-1": 22, "speed_km_per_s": 3.7, "lifetime_ps": 22, "percent_of_heat": 0.9}, {"branch": 3, "at": "q = (1/11, 1/11, 1/11)", "equivalent_wavevectors": 2, "frequency_cm-1": 23, "speed_km_per_s": 3.5, "lifetime_ps": 22, "percent_of_heat": 0.8}, {"branch": 2, "at": "q = (0, 1/11, 0)", "equivalent_wavevectors": 2, "frequency_cm-1": 20, "speed_km_per_s": 2.9, "lifetime_ps": 30, "percent_of_heat": 0.8}, {"branch": 2, "at": "q = (1/11, 1/11, 1/11)", "equivalent_wavevectors": 2, "frequency_cm-1": 22, "speed_km_per_s": 3.0, "lifetime_ps": 26, "percent_of_heat": 0.7}], "heat_capacity_weighted_anharmonic_linewidth_percent_of_frequency": 3.9, "cubic_forces_at_classical_thermal_displacements_percent_of_harmonic": 20, "four_phonon_percent_of_heat_carrying_phonons_scattering": 15, "tunnelling_percent_of_conductivity": 11}, "ground_state": {"method": "r²SCAN+U", "program": "dft", "energy_above_hull_meV_per_atom": 0, "magnetic_order": "antiferromagnetic"}, "notes_on_the_results": {"notes": ["The direction of the lowest principal value lies 21° from the normal to b and c.", "The conductivity would be 17% higher without four-phonon scattering, and 1% lower in the relaxation-time approximation.", "Our own correction for the longest sound waves, which phono3py's mesh samples poorly, gives 7% of the conductivity.", "Tunnelling isn't calculated again for the mean values without four-phonon scattering, with one isotope of each element and in grains, but is held at 0.42 W/(m K).", "By the fitted force constants, the lowest optical mode at Γ is 96 cm⁻¹, with 100% of its kinetic energy on F (47% on F3 and 34% on F2); and the lowest mode of the waves that double the cell, at q = (0, 1/2, 1/2), is 51 cm⁻¹, with 47% of its kinetic energy on Sn, 31% on F (15% on F2 and 14% on F1) and 22% on Fe.", "A separate calculation of its harmonic spectrum, by frozen waves, found no imaginary mode at its own wavevectors.", "The remaining notes are on the crystal's structure and ground state.", "The crystal's relaxation began in space group R-3 with 8 atoms in the primitive cell, and didn't keep that symmetry."]}, "run_times": {"this_property": ["Drawing of randomly displaced supercells: 2 s on 4 vCPUs (AMD EPYC).", "r²SCAN+U single point, 77 runs (spin-polarised): from 35 s (48 atoms, 12 k-points) to 12 min (80 atoms, 18 k-points) on 16 vCPUs, summing to 4.2 h.", "r²SCAN+U single point, with its SCF unconverged, 7 runs (80 atoms, spin-polarised): from 13 min (2×2×2 k-mesh) to 35 min (18 k-points) on 16 vCPUs (AMD EPYC), summing to 2.1 h.", "r²SCAN+U single point, 8 runs (spin-polarised): from 11 min (64 atoms, 12 k-points) to 66 min (80 atoms, 18 k-points) on 32 vCPUs, summing to 4.5 h.", "r²SCAN+U single point, 5 runs (spin-polarised): from 16 min to 39 min (both of those: 64 atoms, 12 k-points) on 16 vCPUs (AMD EPYC), summing to 2.3 h.", "PBEsol+U single point, 4 runs (16 atoms, spin-polarised): from 7 s (24 k-points, light settings) to 20 s (48 k-points) on 4 vCPUs (AMD EPYC), summing to 51 s.", "PBEsol+U single point (16 atoms, 168 k-points, spin-polarised): 32 s on 16 vCPUs (Intel Xeon).", "PBEsol+U search for the lowest filling of the orbitals, 2 runs (16 atoms, 12 k-points, spin-polarised, light settings): 8 to 20 s each on 4 vCPUs (AMD EPYC).", "PBEsol+U relaxation (16 atoms, 48 k-points, spin-polarised, 9 steps): 17 s on 16 vCPUs (AMD EPYC).", "PBEsol+U single point with band energies, 2 runs (16 atoms, 168 k-points, spin-polarised): 15 s (bands at 15 k-points) and 20 s (bands at 154 k-points) on 16 vCPUs (AMD EPYC).", "PBEsol+U DFPT permittivity and Born charges with their ground state (16 atoms, 72 k-points, 288-point k-mesh for the field's response in a reduced basis, spin-polarised): 5.8 min on 16 vCPUs (AMD EPYC).", "phono3py and FourPhonon, phonon Boltzmann transport with three-phonon scattering and randomly sampled four-phonon processes, after a fit of force constants to given forces (8 atoms, 1,331 three-phonon q-points): 13 min on 16 vCPUs (AMD EPYC).", "Together these used 289 vCPU-hours."]}}